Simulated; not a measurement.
{"step": "WOF4* → WF4* + O*", "face": "tetragonal WSi₂(112)", "about": "Part of a network of reactions for the thermal atomic layer deposition of WSi2 on itself. The slab was cut from the crystal at rev-vdW-DF2's lattice (a = 3.226, c = 7.858 Å), and is 8.4 Å thick, with its lowest 57% of atoms held and Si outermost. In rev-vdW-DF2 it had the lowest surface energy of 19 endings of 9 low-index faces that aren't polar, each in its smallest cell, at chemical potentials midway between those of the film's equilibria with its two neighbouring solids. In rev-vdW-DF2's tests of this slab with Cl, CO and an adatom, a finer k-mesh than the energies' moved an energy of adsorption by up to 0.005 eV (0.3%), a wider cell (where the site was the same) by 0.04 eV (2.4%), and more held layers by 0.09 eV (5.5%), where the percentages are of those energies' mean size. Its outer atoms shift off their symmetric places, in patterns that lie within 0.02 eV a cell of one another. The film is taken to be this form of the crystal, though it may grow in another, or be amorphous.", "method": "Plane-wave PAW DFT in our DFT code. rev-vdW-DF2 made the structures and vibrations, from starts that learned potentials proposed, and r²SCAN+rVV10, optB88-vdW and RPBE are single points on those structures. optB88-vdW is close kin to rev-vdW-DF2, so their agreement shows little, and RPBE has no dispersion, so it binds large fragments too weakly. A star marks what is adsorbed. Each fragment is alone in its cell on a clean face, where a film that grows is crowded and rough. Energies are electronic, with no zero-point energy unless they say so. The slab is W24Si60, with its lowest 48 atoms held, in a cell of 1.24 nm² by 27.5 Å, with a dipole correction. Its k-mesh is 2×2 shifted for structures and 3×3 for energies, which are extrapolated from a Gaussian smearing of 0.2 eV. Each energy had a search for lower electronic states. rev-vdW-DF2's also tested for a magnet, and the other methods have spin only where it found one. Wavenumbers are with the slab held still, so by the reduced mass the stretch of a bond to one of its atoms is too low, by up to about half where that atom is much the lighter. Reactants and products are each at their lowest found, and apart, from runs that aren't among those timed here. For a metal complex that any cycle doses, a whole silane, H2, O2, O3 and N2O, that is only among the forms in which it lands from the gas. Free molecules and solids were relaxed in rev-vdW-DF2 too, in cells and meshes of their own, and each method has one cutoff for them and the slab. Atoms count as bonded within 1.22 times the sum of their covalent radii plus 0.1 Å, and hollows of different stacking aren't told apart.", "search": "The learned potential PET-MAD began 36 scans and 80 guesses with the bonds half made, and refined the lowest, which it also tried at 24 other places. Another learned potential climbed from 32 copies of the lowest tops. DFT tried 2 of the lowest paths, and a lower one may exist. Moves between sites and conformers are taken to be faster than the step. One calculator jumped between all these structures, which is the likely cause of any warning on its trajectory's energy.", "known_errors": ["Against 15 barriers of small molecules on Ru, Rh, Ir and NiAl, derived from measurements (three are those of functionals that match molecular beams, one of them RPBE), the mean absolute error was 0.41 eV (46% of the mean size) in rev-vdW-DF2, 0.50 (55%) in r²SCAN+rVV10, 0.35 (39%) in optB88-vdW and 0.16 (18%) in RPBE. On average rev-vdW-DF2 put the 7 from the gas 0.56 eV (77%) too low, the 5 splittings on the surface 0.29 eV (31%) too low and the 3 recombinations 0.28 eV (22%) too high. In rev-vdW-DF2, 29 differences between them of over 0.2 eV (0.87 on average) were 58% off, and 86% had the right sign. So rev-vdW-DF2 missed our pass mark (0.2 eV and 25%, with differences under 50% off and 85% right in sign). RPBE met it. Trends between faces are barely tested. No measured case had a halogen, a precursor or a large ligand, or was on Mo or a silicide.", "In all 26 whole reactions that were checked against tabulated enthalpies (of metal halides, carbonyls and RuO₄), all four methods put the way from the gaseous precursor to the film too far uphill, by a mean 1.6 to 1.9 eV a molecule (47% to 57% of the mean size). Their spread doesn't show this error, and how it's shared among the steps is unknown.", "A random 162 steps were searched again on PET-MAD alone, about three times as hard and from another seed. In rev-vdW-DF2 its top was over 0.1 eV lower (about 14% of a typical barrier) in 24, and that much higher in 11. Only 10 of the lower ones were converged saddles that lead to the products, and those were at most 0.5 eV lower.", "As a test of the program alone, VASP made r²SCAN+rVV10 single points on the same structures for 1099 steps of smaller fragments without spin. Its barriers differed from our DFT code's by a mean 0.004 eV (0.6% of their mean size), and by at most 0.03."], "outcome": "On the lowest proposed path DFT couldn't converge this step's saddle, so the barrier is only an estimate, which may be too high or too low. The top is no stationary point: DFT relaxed it with its reacting coordinates held where PET-MAD's path was highest, and with springs on any other bond within the adsorbate that was about to part. ", "reaction_energy_eV": {"rev-vdW-DF2": -0.56, "r²SCAN+rVV10": -0.85, "optB88-vdW": -0.54, "RPBE": -0.01, "range": "0.84 eV, 171% of their mean size (0.31 eV without RPBE)", "signs": "too near zero to tell"}, "in_rev-vdW-DF2": {"apart": {"WOF4*": "W to 1 Si", "WF4*": "W to 2 Si; F to 1 Si", "O*": "O to 2 Si"}, "at_the_top": {"bonds_to_the_slab_Å": {"W1–Si(s)": [2.54, 2.6], "W1–W(s)": [3.06], "F2–W(s)": [2.33], "O6–Si(s)": [1.56]}, "own_bonds_Å": {"W1–F2": 2.0, "W1–F3": 1.89, "W1–F4": 1.89, "W1–F5": 1.88}, "bader_charge_e": -1.72, "bader_charges_e": {"W1": 2.12, "F2": -0.68, "F3": -0.61, "F4": -0.59, "F5": -0.6, "O6": -1.36}, "work_function_eV": {"clean": 4.63, "with_it": 5.7}, "d_band_centre_of_the_bonded_atoms_when_clean_eV": -0.31, "largest_move_of_a_slab_atom_Å": 0.57, "wavenumbers_cm-1": "96i 58 61 92 112 119 140 153 204 227 272 307 333 445 580 617 636 850"}}, "notes": ["WOF4* is taken as it lands from the gas, with no full bond from its W to the slab. A form with one may be much lower, and may be the one in which it lands on another face."], "doubts": ["Some of these results are doubtful; see the notes after them."], "notes_on_the_results": {"doubts": ["O* moves distant atoms of the slab by up to 0.49 Å, so its energy may include a change of the face itself."]}, "run_times": ["a search for a fragment's poses with the learned potential PET-MAD (90 atoms): 1,081 s on 16 vCPUs (AMD EPYC).", "a search for a step's saddles with the learned potential PET-MAD (90 atoms): 4,609 s on 16 vCPUs (Intel Xeon).", "rev-vdW-DF2 search for a saddle and its ends in our DFT code, with the learned potential PET-MAD choosing the steps (90 atoms): 7,205 s on 16 vCPUs (AMD EPYC).", "rev-vdW-DF2 relaxation of a slab in our DFT code (84 atoms): 26 s on 16 vCPUs (AMD EPYC).", "rev-vdW-DF2 single point on a slab in our DFT code, with a search for lower electronic states, 3 runs (84 to 90 atoms): 15 to 417 s each on 16 vCPUs (AMD EPYC).", "r²SCAN+rVV10 single point on a slab in our DFT code, with a search for lower electronic states, 2 runs (84 to 90 atoms): 90 to 212 s each on 16 vCPUs (AMD EPYC).", "optB88-vdW single point on a slab in our DFT code, with a search for lower electronic states, 2 runs (84 to 90 atoms): 30 to 68 s each on 16 vCPUs (AMD EPYC).", "RPBE single point on a slab in our DFT code, with a search for lower electronic states, 2 runs (84 to 90 atoms): 39 to 50 s each on 16 vCPUs (AMD EPYC, Intel Xeon).", "searches for saddles and their ends with a learned potential, and not DFT (90 atoms): 33 s on one shared H100.", "rev-vdW-DF2 force constants of an adsorbate by finite differences in our DFT code (90 atoms): 666 s on 16 vCPUs (AMD EPYC)."]}